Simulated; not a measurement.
{"formula": "Au13Zn3", "space_group": "P4mm", "property": "Mössbauer parameters", "of": {"nucleus": "197Au"}, "method": {"name": "r²SCAN", "program": "dft", "known_error": "Those of linear gold(I) were 11 to 38% too small, and those of square-planar gold(III) up to 1.9 mm/s off, most of all where the measured one is near zero."}, "notes": ["Spin–orbit coupling is left out, which can move the gradients at and beside Au. In our tests it moved some heavy elements' by next to nothing, and Bi's in Bi₂Se₃ by over half."], "caution": "Some of these results are doubtful; see the notes after them.", "structure": {"cell": {"a": 4.037, "c": 16.574}, "sites": [["Au", "1a", 0, 0, 0], ["Au", "1a", 0, 0, 0.2431], ["Au", "1a", 0, 0, 0.4939], ["Au", "1b", 0.5, 0.5, 0.5005], ["Au", "1b", 0.5, 0.5, 0.7498], ["Au", "2c", 0.5, 0, 0.1215], ["Au", "2c", 0.5, 0, 0.3665], ["Au", "2c", 0.5, 0, 0.6279], ["Au", "2c", 0.5, 0, 0.874], ["Zn", "1a", 0, 0, 0.7505], ["Zn", "1b", 0.5, 0.5, 0.2484], ["Zn", "1b", 0.5, 0.5, 0.9927]], "relaxed_in": "r²SCAN", "starting_structure": "a guess, made by putting other elements into another crystal's structure, and relaxing or resizing it with learned potentials"}, "values": {"sites": {"Au1": {"isomer_shift_mm_per_s": null, "quadrupole_splitting_mm_per_s": -1.15, "Vzz_1e21_V_per_m2": -10.9, "asymmetry": 0, "Vzz_axis": "along c"}, "Au2": {"isomer_shift_mm_per_s": null, "quadrupole_splitting_mm_per_s": -1.17, "Vzz_1e21_V_per_m2": -11.0, "asymmetry": 0, "Vzz_axis": "along c"}, "Au3": {"isomer_shift_mm_per_s": null, "quadrupole_splitting_mm_per_s": 0.17}, "Au4": {"isomer_shift_mm_per_s": null, "quadrupole_splitting_mm_per_s": 0.16}, "Au5": {"isomer_shift_mm_per_s": null, "quadrupole_splitting_mm_per_s": -1.33, "Vzz_1e21_V_per_m2": -12.6, "asymmetry": 0, "Vzz_axis": "along c"}, "Au6": {"isomer_shift_mm_per_s": null, "quadrupole_splitting_mm_per_s": -1.07, "Vzz_1e21_V_per_m2": -10.1, "asymmetry": 0.03, "Vzz_axis": "at right angles to c"}, "Au7": {"isomer_shift_mm_per_s": null, "quadrupole_splitting_mm_per_s": -0.62, "Vzz_1e21_V_per_m2": -5.86, "asymmetry": 0.13, "Vzz_axis": "at right angles to c"}, "Au8": {"isomer_shift_mm_per_s": null, "quadrupole_splitting_mm_per_s": -0.67, "Vzz_1e21_V_per_m2": -6.35, "asymmetry": 0.09, "Vzz_axis": "at right angles to c"}, "Au9": {"isomer_shift_mm_per_s": null, "quadrupole_splitting_mm_per_s": 0.38, "Vzz_1e21_V_per_m2": 3.5, "asymmetry": 0.43, "Vzz_axis": "along c"}}}, "ground_state": {"method": "r²SCAN", "program": "dft", "energy_above_hull_meV_per_atom": 12, "magnetic_order": "none"}, "notes_on_the_results": {"notes": ["The parameters are for atoms at rest. Velocities are for the γ ray of 77.3 keV. The splitting has the sign of eQVzz, for the ground level's tabulated quadrupole moment Q of +547 mb (Stone, IAEA, INDC(NDS)-0833, 2021). A site's number counts its element's sites in the structure's order.", "At Au1 the isomer shift comes out as +0.22 mm/s.", "At Au2 the isomer shift comes out as +0.09 mm/s.", "At Au3 the isomer shift comes out as −0.60 mm/s.", "At Au3, a coarser mesh of k-points changes the quadrupole splitting by 0.06 mm/s.", "So its gradient, in 10²¹ V/m², isn't given as a value: Vzz = +1.56 along c and η = 0.", "At Au4 the isomer shift comes out as −0.73 mm/s.", "At Au4, a coarser mesh of k-points changes the quadrupole splitting by 0.06 mm/s.", "So its gradient, in 10²¹ V/m², isn't given as a value: Vzz = +1.54 along c and η = 0.", "At Au5 the isomer shift comes out as +0.21 mm/s.", "At Au6 the isomer shift comes out as +0.16 mm/s.", "At Au7 the isomer shift comes out as −0.27 mm/s.", "At Au8 the isomer shift comes out as −0.24 mm/s.", "At Au9 the isomer shift comes out as +0.17 mm/s.", "At Au9, a coarser mesh of k-points changes the quadrupole splitting by 0.02 mm/s.", "By Löwdin's projections in the DFT code, Au1's d orbitals hold 9.78 electrons, and dxy + dx²−y² − (dxz + dyz)/2 − dz² is +0.01, with z along the axis of Vzz; Au2's d orbitals hold 9.77 electrons, and dxy + dx²−y² − (dxz + dyz)/2 − dz² is +0.01, with z along the axis of Vzz; Au5's d orbitals hold 9.78 electrons, and dxy + dx²−y² − (dxz + dyz)/2 − dz² is +0.01, with z along the axis of Vzz. These counts move charge from anions to cations, so they compare only between sites with like neighbours, and to about 0.03 electron. A positive imbalance makes Vzz more positive, but uneven p orbitals, which aren't counted, often outweigh it.", "The isomer shift is against a source in Pt, from the density at the nucleus by a straight line that is fitted to the measured shifts of 12 sites. It misses those by nearly a fifth of their range, so the shift isn't given as a value."]}, "run_times": {"this_property": ["r²SCAN single point with electric field gradients (16 atoms, 676 k-points): 3.6 min on 4 vCPUs (Intel Xeon).", "r²SCAN single point with electric field gradients on a coarser k-mesh as a check (16 atoms, 324 k-points): 93 s on 4 vCPUs (Intel Xeon).", "r²SCAN single point (16 atoms, 324 k-points): 2.5 min on 4 vCPUs (Intel Xeon).", "Together these used 31 vCPU-minutes."]}}